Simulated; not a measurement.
{"formula": "CsK2CeF6", "space_group": "R3", "property": "band gap", "method": {"name": "HSE06, without phonons or spin–orbit coupling", "program": "dft", "known_error": "We have no test on such magnets, and in our tests on 44 magnetic insulators of 3d metals HSE06 missed the measured gap by 0.7 eV on average."}, "notes": ["Coordinates of k are in the reciprocal axes of the conventional cell.", "The remaining notes are on the crystal's structure and ground state.", "r²SCAN+U can choose the wrong magnetic order, or give one to a crystal that really has none."], "caution": "The crystal's structure or ground state is in some doubt; see the notes after the results.", "structure": {"cell": {"a": 6.697, "c": 17.315}, "sites": [["Cs", "3a", 0, 0, 0], ["K", "3a", 0, 0, 0.2175], ["K", "3a", 0, 0, 0.7292], ["Ce", "3a", 0, 0, 0.5177], ["F", "9b", 0.0347, 0.6877, 0.1252], ["F", "9b", 0.0979, 0.3948, 0.2738]], "relaxed_in": "r²SCAN+U (U = 1 eV on Ce)", "starting_structure": "a calculated one from the Alexandria database"}, "values": {"band_gap_eV": 3.8, "gap_type": "direct", "valence_top_at": "Γ", "conduction_bottom_at": "Γ", "least_direct_gap_eV": 3.8, "sizes_of_the_largest_moments_within_atomic_spheres_μB": {"Ce": 0.93}}, "ground_state": {"method": "r²SCAN+U", "program": "dft", "energy_above_hull_meV_per_atom": 46, "band_gap_eV": 2.17, "magnetic_order": "ferromagnetic", "kind_of_order_is_decided_in_this_method": false}, "notes_on_the_results": {"notes": ["Both edges belong to the majority spin.", "The valence bands are as high at the zone-boundary point k = (0, 0, 1.5), to within 0.01 eV.", "The remaining notes are on the crystal's structure and ground state.", "The magnetic order is undecided, since the lowest states are too close to rank with confidence."]}, "run_times": {"this_property": ["HSE06 single point with band energies (10 atoms, 3×3×3 k-mesh, bands at 3 k-points, spin-polarised): 1.8 min on 16 vCPUs (Intel Xeon)."]}}